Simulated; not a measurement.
{"material": "amorphous Sb₃₈As₂₀Te₄₂", "nominal_atomic_percent": {"As": 20.0, "Sb": 38.0, "Te": 42.0}, "how_its_cells_were_made": "A learned potential (a NEP) cooled 6 melts of about 100 atoms (starting temperature 1200 K) at 0.7 to 6.3 K/ps, under 0.3 GPa, and another, PET-MAD, annealed them. VASP, in r²SCAN+rVV10 without spin, then relaxed each glass's atoms and volume at 0 K. The melts were cooled under a load, which was chosen to bring six trial glasses near their measured densities. So fast a quench leaves more disorder than a real glass has, and the composition may really crystallise or unmix.", "cell": "Number 5 of 6. One cell's values scatter about the glass's.", "atoms_in_the_cell": {"As": 20, "Sb": 38, "Te": 42}, "structure": {"method": "A learned potential's quench, last relaxed in r²SCAN+rVV10 by our DFT code.", "cubic_cell_side_angstrom": 14.842, "positions_angstrom": {"As": [[8.48, 2.95, 13.08], [13.18, 3.17, 9.92], [3.69, 14.13, 0.43], [6.53, 6.45, 11.9], [8.51, 7.9, 12.19], [9.57, 4.21, 11.22], [2.75, 3.29, 14.32], [11.35, 1.07, 4.95], [1.17, 12.14, 13.47], [3.62, 0.55, 2.54], [5.2, 14.52, 4.23], [11.84, 2.72, 6.76], [4.97, 0.74, 12.14], [6.69, 5.74, 6.39], [10.12, 7.89, 0.94], [2.01, 9.0, 6.75], [6.42, 4.93, 8.72], [8.42, 9.01, 14.37], [1.1, 8.02, 8.82], [11.01, 2.26, 10.65]], "Sb": [[5.92, 8.71, 0.49], [4.4, 7.98, 11.26], [10.69, 0.67, 13.22], [0.44, 12.51, 7.19], [6.12, 13.96, 14.03], [8.48, 13.46, 4.13], [10.41, 5.9, 4.44], [3.52, 13.02, 11.29], [6.95, 0.44, 10.36], [10.33, 10.33, 2.33], [2.0, 2.07, 5.17], [2.94, 11.51, 0.53], [13.75, 4.01, 4.08], [10.58, 11.64, 7.07], [3.16, 2.3, 9.68], [8.0, 7.12, 8.28], [9.42, 11.85, 14.75], [8.37, 9.46, 4.42], [4.09, 7.29, 6.55], [12.37, 8.67, 14.51], [3.6, 14.8, 6.37], [5.15, 2.41, 1.32], [13.86, 1.21, 7.74], [13.59, 12.94, 14.57], [1.87, 0.78, 13.77], [7.82, 10.31, 10.97], [12.04, 5.58, 9.27], [4.77, 11.85, 4.12], [12.07, 2.23, 2.58], [1.64, 8.81, 3.7], [13.48, 8.94, 8.43], [3.59, 5.66, 2.72], [14.47, 2.65, 12.26], [14.78, 5.98, 0.46], [8.83, 5.04, 14.81], [11.09, 5.55, 13.04], [9.97, 1.4, 8.28], [2.06, 10.17, 10.31]], "Te": [[13.98, 10.44, 5.81], [11.6, 13.92, 8.6], [4.53, 8.42, 3.79], [13.06, 14.37, 12.13], [6.22, 11.76, 1.74], [9.07, 4.55, 6.68], [7.88, 12.41, 6.76], [1.18, 3.74, 1.85], [1.75, 14.67, 9.79], [10.6, 8.47, 5.81], [6.0, 3.23, 12.33], [10.09, 9.9, 9.36], [8.85, 13.69, 11.92], [13.15, 10.15, 1.95], [3.07, 11.31, 7.38], [0.02, 0.31, 1.03], [10.86, 14.11, 0.96], [2.04, 5.85, 5.07], [11.37, 10.83, 12.97], [12.56, 3.45, 14.26], [7.48, 0.86, 0.97], [9.53, 3.63, 2.35], [13.25, 6.38, 6.87], [11.2, 12.71, 4.16], [1.96, 8.0, 0.92], [5.15, 1.9, 7.68], [0.68, 9.67, 12.77], [7.96, 6.97, 3.25], [14.55, 0.46, 4.9], [13.39, 7.27, 11.01], [5.16, 10.25, 13.05], [1.97, 11.82, 3.28], [5.37, 6.14, 14.23], [14.49, 11.61, 9.8], [5.94, 9.12, 9.09], [1.59, 4.72, 12.37], [5.7, 12.89, 9.46], [8.73, 1.29, 5.02], [1.19, 3.3, 7.7], [13.28, 6.52, 2.84], [3.92, 5.69, 9.14], [5.48, 3.71, 3.81]]}}, "density": {"method": "The volume that VASP's r²SCAN+rVV10 gave after the learned potential's quench.", "known_error": "It was about 4% under the measured density in 32 chalcogenide glasses and films.", "g_per_cm3": 5.83}, "thermal_conductivity": {"method": "Calculated by the harmonic theory of Allen and Feldman, in r²SCAN+rVV10 without spin, by our plane-wave PAW DFT code. That relaxed the cell's atoms again at its volume, to 0.003 eV/Å, and found its force constants by perturbation theory, at 300 eV and Γ. They were interpolated to 4×4×4 wavevectors. The long-ranged forces of the Born charges are left out in this cell, where the filled and empty levels at that k-point, which may be a defect's, lie within 0.5 eV, and the levels there are smeared by 0.05 eV. A mode's diffusivity sums its couplings to the others by the heat flux, and we gave that sum's delta function a Gaussian's standard deviation of 0.29 meV, which is four spacings of the lower half of the modes. The modes have Bose–Einstein statistics, and the structure is frozen at every temperature. Anharmonicity, the long free paths of sound waves, any electrons' heat and a film's interfaces are left out.", "known_error": "It usually reads low, and it failed its check on changes. For about 35 chalcogenide glasses and films at room temperature, it gave a median of about 0.75 of the measured value, and 0.6 to 1.15 for eight in ten. Most bulk selenides read about 0.7, as did Ge₂Sb₂Te₅, the best-measured film, while one laboratory's films and two Te-rich glasses mostly read high. It followed the changes among bulk Ge–Ga–Se glasses, but among like tellurides it did worse than assuming none. Other temperatures are unchecked, and many such glasses soften or crystallise below 600 K.", "at_300_k_w_per_m_k": 0.147, "along_x_y_and_z_at_300_k_w_per_m_k": [0.131, 0.158, 0.152], "by_temperature_w_per_m_k": {"100 K": 0.138, "150 K": 0.144, "200 K": 0.146, "250 K": 0.147, "300 K": 0.147, "400 K": 0.148, "500 K": 0.148, "600 K": 0.148}}, "notes_on_the_results": {"remarks": ["3 of the 6 melts showed Bragg peaks at first, and ended amorphous only when cooled again, faster."]}, "run_times": ["r²SCAN+rVV10 relaxation, perturbation theory and Allen–Feldman sums in our DFT code (100 atoms): 3,131 s on 16 vCPUs (AMD EPYC)."]}